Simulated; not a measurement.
{"material": "amorphous SiO₂/largely crystalline HfO₂ with an oxide layer of Bi, at 10.9×10¹⁴ cations/cm²", "family": "thinner and thicker dipole layers between amorphous silica and largely crystalline hafnia", "design": {"dopant": "Bi", "codopant": null, "share": 50, "cations": 12}, "added_cations_1e14_per_cm2": {"Bi": 10.88}, "method": "Learned potentials made this structure. NEP89 quenched the two films, and PET-MAD relaxed them, and then, with every mass set to 25 u, melted the middle of the stack at 5000 K, held it at 3200 K for 4.5 ps, cooled it to 1400 K in 9 ps and then to 100 K, and relaxed it. r²SCAN at 500 eV (PAW, Γ point, dipole correction) then relaxed it for up to 12 steps, towards 0.12 eV/Å. Atoms tagged 0 stayed where the potentials put them, and those tagged 2 moved as one body. The undoped stacks' and crystalline oxides' values were calculated beforehand in the DFT code, with the same PAW files. A threshold shift is the vacuum step of a blank, which is the same stack with a layer of HfO₂, less this stack's. The blank's layer has as many cations as this one. What HSE06 adds to the blank is taken from a blank with eight. No cell was tested for whether bonds still join the silica to the hafnia.", "check_against_measurements": "At this dose the method failed its check. With La, Al and Y, mean shifts from the blank were 0.37 V off, where predicting no shift gives 0.29, though the three came out in the measured order. From the stack with no layer, which wasn't the check's zero, they were 0.20 V off. The measured values were interpolated or scaled from other doses, and the other elements and quantities are unchecked at this one. No measured shift was compared for Bi.", "limits": "There is no silicon channel, gate metal or fixed charge, and the layer was put at the interface by hand. The potentials have no explicit long-range electrostatics. PET-MAD's energies favour large dipoles more than r²SCAN's do, so it probably exaggerates differences between layers. The slab's free faces can set its gap. The melt's height is fixed by an assumed volume for each oxide, which the added thickness mostly repeats.", "note": "This is one small glass. Its step scatters from glass to glass by 0.6 to 1.2 V, depending on the layer, so only the mean of many is a prediction. A state's shares are as the DFT code divides it among the atoms, and another division would give other shares.", "zero_of_the_shifts": "The blank only adds HfO₂ to HfO₂, which should shift nothing, yet its vacuum step lies 0.41 ± 0.05 V from that of the stack with no layer, for an unknown cause. So the zero of these shifts is unsure by about that much, and those from the blank were mostly more negative than the measured ones.", "threshold_shift_of_all_cells_V": {"mean": -0.987, "standard_error": 0.062, "cells": 127, "mean_from_the_stack_with_no_layer": -0.577}, "r2SCAN": {"vacuum_step_hafnia_less_silica_eV": -1.651, "slab_gap_eV": 3.235, "highest_filled_state_shares": {"O": 0.8, "Si": 0.0, "Hf": 0.05, "Bi": 0.15}, "lowest_empty_state_shares": {"O": 0.43, "Si": 0.01, "Hf": 0.04, "Bi": 0.52}, "threshold_shift_V": -0.331, "largest_force_left_eV_per_angstrom": 0.067, "dopants": {"Bi": {"effective_coordination_number": 3.77, "oxygen_bond_angstrom": 2.188, "share_of_its_oxygens_on_Si": 0.26, "share_of_its_oxygens_on_Hf": 0.69}}, "Si_O_Si_bridges": 42, "oxygens_on_one_Si": 12, "O_O_bonds": 0}, "structure_from_the_learned_potentials": {"cell_angstrom": [10.5, 10.5, 31.0], "elements": "O O O O Si O Si O O O O O Si O O Si Si Si O Si Si O O O Si O Si O O Si O O O Si O O O O O Si Si O O Si O O O O O Si Si O O O O O O Si Si O Si O O O Si Si O O Si O O Si O O Hf Hf O O O O O O O O O Hf Hf O Hf O Hf Hf Hf Hf O O Hf O Hf O O O O O O O O Hf Hf O Hf Hf Hf O O O Hf O O O O O O Hf O Hf O O O O O O Hf Hf O O O Hf O O O O Hf Hf O Bi O Bi O O O Bi O O Bi Bi O Bi Bi Bi O O O O O O Bi O O Bi O Bi Bi O", "tags": "101100001101111010111001000011101101111100010001011101000000111001010010112112121122211212111222212212111212222211222221211211111212212111122212111111111111111111111111111111", "positions_angstrom": [[3.316, 8.798, 9.513], [8.443, 6.073, 7.674], [2.28, 9.08, 21.515], [2.804, 0.94, 10.268], [9.724, 2.888, 8.155], [2.887, 0.908, 7.859], [4.263, 3.494, 6.827], [10.034, 6.24, 5.664], [0.857, 9.428, 9.873], [4.052, 3.328, 14.544], [4.219, 4.968, 6.16], [9.914, 6.582, 10.091], [3.698, 1.685, 9.051], [4.915, 6.946, 10.446], [0.902, 5.605, 12.162], [7.697, 0.242, 5.685], [4.421, 4.225, 15.827], [8.454, 5.959, 6.04], [5.171, 10.484, 11.756], [2.406, 5.406, 11.566], [5.053, 6.55, 12.031], [3.634, 6.554, 8.022], [2.22, 6.694, 5.858], [9.961, 1.606, 11.858], [1.938, 1.7, 6.773], [7.77, 4.581, 5.45], [6.352, 8.117, 5.944], [4.83, 7.526, 5.8], [7.692, 5.284, 9.943], [6.093, 0.414, 10.505], [7.452, 1.017, 11.134], [3.028, 2.708, 6.071], [8.916, 8.843, 8.87], [9.04, 5.618, 9.098], [8.655, 2.882, 6.968], [9.125, 2.065, 9.431], [2.451, 9.508, 11.947], [3.566, 6.072, 12.533], [2.787, 3.858, 11.391], [8.682, 2.057, 11.0], [7.491, 9.409, 8.328], [9.236, 10.458, 5.241], [0.541, 7.594, 7.759], [0.01, 1.481, 13.402], [6.641, 9.567, 5.212], [3.904, 3.24, 8.42], [10.012, 4.357, 8.79], [6.568, 9.677, 9.61], [6.643, 8.289, 7.527], [3.593, 7.183, 9.515], [7.619, 4.957, 11.531], [5.734, 3.631, 16.597], [7.672, 0.173, 7.319], [1.362, 2.36, 13.567], [0.144, 10.117, 7.526], [0.609, 8.67, 5.357], [5.844, 3.1, 6.656], [0.024, 8.908, 8.607], [0.727, 7.261, 6.158], [7.322, 1.73, 5.133], [10.115, 6.523, 11.725], [8.031, 3.405, 11.633], [2.406, 6.322, 10.219], [1.306, 0.767, 5.601], [0.179, 10.134, 5.896], [2.362, 9.819, 10.379], [0.671, 2.4, 7.574], [8.753, 5.828, 12.319], [3.73, 6.478, 6.425], [7.495, 7.1, 5.398], [5.225, 1.394, 9.536], [7.357, 3.101, 6.039], [0.15, 6.55, 16.735], [3.179, 4.225, 16.907], [7.462, 7.164, 25.439], [1.096, 3.415, 21.685], [4.007, 6.907, 20.644], [8.609, 1.914, 25.867], [7.839, 10.31, 20.198], [8.936, 3.666, 24.054], [5.955, 8.365, 19.649], [10.134, 9.161, 22.23], [3.359, 5.411, 25.865], [0.962, 3.662, 23.861], [0.923, 8.914, 25.82], [1.001, 0.114, 21.713], [1.126, 1.718, 18.295], [8.611, 8.912, 25.867], [6.381, 3.595, 21.756], [6.21, 3.666, 23.855], [3.857, 2.144, 20.531], [6.69, 4.054, 18.322], [3.693, 5.316, 19.54], [7.462, 3.664, 25.441], [3.365, 8.918, 25.864], [6.169, 8.916, 25.809], [4.801, 8.916, 24.334], [10.436, 5.123, 22.006], [10.053, 8.915, 24.345], [3.364, 1.915, 25.863], [0.097, 7.438, 20.332], [3.681, 3.664, 24.046], [7.41, 8.828, 22.143], [4.498, 9.135, 17.283], [5.226, 3.626, 19.935], [3.685, 7.165, 24.054], [9.142, 8.733, 15.905], [4.801, 1.916, 24.334], [7.465, 0.163, 25.44], [0.92, 1.916, 25.822], [10.052, 1.915, 24.346], [2.214, 3.663, 25.444], [6.38, 0.063, 21.739], [3.04, 1.902, 18.764], [8.934, 7.168, 24.049], [6.164, 5.415, 25.811], [2.214, 7.164, 25.445], [6.211, 7.163, 23.853], [0.964, 7.167, 23.86], [5.52, 5.403, 22.182], [3.684, 0.167, 24.047], [4.979, 0.414, 20.228], [7.517, 2.23, 18.268], [2.219, 0.164, 25.446], [0.413, 3.036, 19.853], [6.064, 7.309, 21.625], [7.462, 1.832, 21.806], [10.305, 1.859, 22.217], [5.048, 2.041, 22.235], [0.917, 5.419, 25.812], [4.939, 8.964, 22.175], [8.607, 5.417, 25.864], [4.798, 5.414, 24.336], [4.86, 7.067, 17.03], [6.168, 1.917, 25.808], [7.942, 6.746, 20.822], [2.968, 4.042, 21.054], [1.506, 5.254, 17.374], [4.008, 10.217, 14.484], [8.937, 0.164, 24.055], [0.963, 0.163, 23.865], [6.212, 0.164, 23.854], [8.888, 8.56, 20.767], [10.048, 5.418, 24.34], [8.208, 5.178, 17.689], [9.08, 2.588, 16.375], [7.787, 4.015, 20.335], [0.05, 9.134, 17.36], [8.891, 8.533, 18.653], [0.286, 10.44, 13.781], [0.513, 3.412, 17.149], [1.356, 8.748, 13.521], [0.576, 0.295, 19.745], [9.853, 0.853, 17.414], [3.86, 9.058, 19.776], [3.956, 0.571, 16.452], [3.058, 6.708, 17.891], [9.513, 5.474, 19.914], [5.823, 9.708, 13.553], [1.68, 7.03, 21.7], [4.693, 5.828, 15.523], [5.528, 7.748, 12.993], [1.628, 5.287, 19.303], [2.337, 1.635, 21.705], [10.293, 7.976, 12.361], [9.342, 2.028, 14.373], [3.266, 2.343, 12.794], [1.938, 0.441, 16.817], [6.154, 5.328, 12.116], [7.044, 9.472, 18.092], [6.808, 7.666, 16.837], [8.804, 1.818, 20.072], [8.569, 6.663, 15.978], [5.399, 5.732, 18.442]]}, "structure_after_r2SCAN": {"cell_angstrom": [10.5, 10.5, 31.0], "elements": "O O O O Si O Si O O O O O Si O O Si Si Si O Si Si O O O Si O Si O O Si O O O Si O O O O O Si Si O O Si O O O O O Si Si O O O O O O Si Si O Si O O O Si Si O O Si O O Si O O Hf Hf O O O O O O O O O Hf Hf O Hf O Hf Hf Hf Hf O O Hf O Hf O O O O O O O O Hf Hf O Hf Hf Hf O O O Hf O O O O O O Hf O Hf O O O O O O Hf Hf O O O Hf O O O O Hf Hf O Bi O Bi O O O Bi O O Bi Bi O Bi Bi Bi O O O O O O Bi O O Bi O Bi Bi O", "tags": "101100001101111010111001000011101101111100010001011101000000111001010010112112121122211212111222212212111212222211222221211211111212212111122212111111111111111111111111111111", "positions_angstrom": [[3.327, 8.781, 9.565], [8.443, 6.073, 7.674], [1.796, 8.933, 21.468], [2.756, 0.937, 10.235], [9.724, 2.888, 8.155], [2.887, 0.908, 7.859], [4.263, 3.494, 6.827], [10.034, 6.24, 5.664], [0.857, 9.403, 9.873], [4.069, 3.231, 14.185], [4.219, 4.968, 6.16], [9.889, 6.584, 10.078], [3.679, 1.689, 9.043], [4.901, 6.863, 10.434], [0.863, 5.644, 12.165], [7.697, 0.242, 5.685], [3.973, 4.067, 15.551], [8.454, 5.959, 6.04], [5.139, 10.403, 11.751], [2.336, 5.356, 11.522], [5.033, 6.424, 12.007], [3.634, 6.554, 8.022], [2.22, 6.694, 5.858], [9.893, 1.377, 11.858], [1.938, 1.7, 6.773], [7.77, 4.581, 5.45], [6.352, 8.117, 5.944], [4.83, 7.526, 5.8], [7.692, 5.235, 9.935], [6.059, 0.397, 10.521], [7.347, 1.13, 11.133], [3.028, 2.708, 6.071], [8.915, 8.84, 8.864], [9.03, 5.605, 9.093], [8.655, 2.882, 6.968], [9.148, 2.054, 9.438], [2.391, 9.593, 11.97], [3.547, 5.931, 12.481], [2.595, 3.792, 11.289], [8.69, 2.02, 11.004], [7.491, 9.409, 8.328], [9.236, 10.458, 5.241], [0.541, 7.594, 7.759], [-0.084, 1.356, 13.418], [6.641, 9.567, 5.212], [3.904, 3.24, 8.42], [10.012, 4.357, 8.79], [6.594, 9.689, 9.623], [6.643, 8.289, 7.527], [3.579, 7.158, 9.521], [7.649, 4.929, 11.526], [4.98, 3.361, 16.64], [7.672, 0.173, 7.319], [1.251, 2.261, 13.549], [0.144, 10.117, 7.526], [0.609, 8.67, 5.357], [5.844, 3.1, 6.656], [0.024, 8.908, 8.607], [0.727, 7.261, 6.158], [7.322, 1.73, 5.133], [10.08, 6.56, 11.709], [8.214, 3.427, 11.67], [2.367, 6.321, 10.209], [1.306, 0.767, 5.601], [0.179, 10.134, 5.896], [2.347, 9.812, 10.382], [0.671, 2.4, 7.574], [8.708, 5.894, 12.312], [3.73, 6.478, 6.425], [7.495, 7.1, 5.398], [5.179, 1.36, 9.545], [7.357, 3.101, 6.039], [-0.416, 6.301, 16.58], [2.452, 4.093, 16.135], [6.97, 7.028, 25.357], [0.584, 3.247, 21.603], [3.461, 6.765, 20.53], [8.118, 1.779, 25.785], [7.316, 10.155, 20.106], [8.444, 3.53, 23.972], [5.455, 8.212, 19.574], [9.642, 9.017, 22.145], [2.868, 5.275, 25.783], [0.47, 3.526, 23.779], [0.431, 8.778, 25.738], [0.508, -0.026, 21.635], [0.636, 1.546, 18.23], [8.12, 8.777, 25.785], [5.876, 3.467, 21.662], [5.719, 3.531, 23.772], [3.347, 2.009, 20.446], [6.133, 3.845, 18.199], [3.165, 5.143, 19.466], [6.971, 3.528, 25.359], [2.874, 8.782, 25.782], [5.678, 8.78, 25.726], [4.31, 8.781, 24.252], [9.897, 4.942, 21.871], [9.562, 8.779, 24.263], [2.873, 1.779, 25.781], [-0.38, 7.269, 20.257], [3.19, 3.528, 23.964], [6.923, 8.697, 22.059], [4.041, 8.93, 17.239], [4.706, 3.481, 19.885], [3.194, 7.029, 23.972], [8.581, 8.561, 15.793], [4.31, 1.78, 24.252], [6.973, 0.027, 25.358], [0.429, 1.78, 25.74], [9.561, 1.78, 24.264], [1.723, 3.527, 25.362], [5.874, -0.074, 21.648], [2.521, 1.993, 18.652], [8.443, 7.032, 23.967], [5.673, 5.279, 25.729], [1.723, 7.028, 25.363], [5.72, 7.027, 23.77], [0.472, 7.031, 23.778], [5.021, 5.276, 22.092], [3.193, 0.031, 23.965], [4.448, 0.275, 20.124], [6.929, 2.001, 18.206], [1.728, 0.028, 25.364], [-0.097, 2.871, 19.784], [5.59, 7.169, 21.532], [6.961, 1.695, 21.705], [9.808, 1.696, 22.147], [4.553, 1.908, 22.144], [0.426, 5.283, 25.73], [4.451, 8.823, 22.076], [8.116, 5.281, 25.782], [4.307, 5.278, 24.254], [4.418, 6.852, 16.945], [5.677, 1.781, 25.726], [7.46, 6.61, 20.74], [2.445, 3.912, 21.01], [1.008, 5.042, 17.123], [3.746, 9.969, 14.465], [8.446, 0.028, 23.972], [0.472, 0.028, 23.783], [5.721, 0.028, 23.772], [8.406, 8.417, 20.679], [9.557, 5.282, 24.258], [7.621, 4.855, 17.369], [8.598, 2.373, 16.248], [7.268, 3.884, 20.211], [-0.467, 8.972, 17.187], [8.435, 8.397, 18.572], [0.213, 10.347, 13.931], [-0.06, 3.185, 17.074], [1.337, 8.707, 13.507], [0.152, 0.117, 19.664], [9.377, 0.641, 17.311], [3.372, 8.905, 19.678], [3.54, 0.374, 16.415], [2.582, 6.401, 17.653], [9.057, 5.31, 19.824], [5.64, 9.587, 13.589], [1.207, 6.906, 21.628], [4.445, 5.648, 15.418], [5.485, 7.627, 12.986], [1.156, 5.035, 19.082], [1.85, 1.486, 21.634], [10.268, 8.026, 12.306], [9.215, 1.961, 14.309], [3.089, 2.21, 12.62], [1.539, 0.209, 16.854], [6.157, 5.224, 12.09], [6.58, 9.294, 17.982], [6.362, 7.463, 16.804], [8.251, 1.679, 19.947], [8.041, 6.455, 15.792], [4.903, 5.559, 18.403]]}, "run_times": ["melt and quench of 2 cells with the learned potential PET-MAD, 64 runs (174 atoms): 2,103 to 5,799 s each on 4 vCPUs (AMD EPYC, Intel Xeon).", "r²SCAN relaxation, 127 runs (174 atoms): 125 to 728 s each on 16 vCPUs (AMD EPYC, Intel Xeon).", "HSE06 single point, 4 runs (174 atoms): 515 to 901 s each on 16 vCPUs (AMD EPYC)."]}